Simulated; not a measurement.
{"material": "amorphous C₅₂H₄₈ at 1.579 g/cm³", "family": "covalent amorphous films", "design": {"base": "C", "second": "H", "second_percent": 48, "third": null, "third_percent": 0, "fourth": null, "fourth_percent": 0, "packing": 69}, "nominal_atomic_percent": {"C": 52.0, "H": 48.0}, "method": "One cell of this glass, which learned potentials quenched from the melt and DFT then relaxed. One cell's values scatter about the glass's. Springs hindered gas molecules from forming while it was hot, and where there is Si they also hinder any O from bonding to C or H. The density is an input. So fast a quench leaves far more dangling bonds than a real film has, and the composition may really crystallise or unmix. VASP then calculated the cells in r²SCAN+rVV10 at one k-point, without spin. A cell counts as relaxed if no force is over 0.15 eV/Å. A learned potential proposes how the ions follow a strain or a field, and directions in which it slides are pinned. That can leave one cell's modulus a fifth too high. The moduli are Voigt's averages, an upper bound. Neighbours are counted within 0.4 Å of the sum of their covalent radii but not across four-membered rings, and their means are over the atoms other than hydrogen. The mean bond length averages each kind of bond's median, and leaves out bonds to hydrogen. The formation energy is from the elements' crystals and molecules, whose runs had their own cutoff and k-meshes, with no correction. The electrons' responses are plain r²SCAN's. The spectrum is of independent electrons on a finer mesh, with the empty bands raised by HSE06's shift. The index is at 633 nm, from ε∞ in a finite field, with that spectrum's dispersion. A defect's absorption can pull a cell's index below √ε∞.", "check_against_measurements": {"summary": "Against measurements on deposited films, at their measured densities, this method's mean error, and its root-mean-square error in a change, were: Young's modulus 15% high and 31% (9 cases, and 4 with no value); index 31% high and 76% (10 cases, and 7 with no value); dielectric constant κ 4% low and 23% (13 cases, and 1 with no value). Over amorphous materials of all sorts, they were 1% high and 2% for 50 bond lengths, and 1% high and 13% for 53 coordination numbers. The index did no better than predicting no change. No formation energy or thermal conductivity was compared.", "properties": {"Young's modulus": {"bar": "missed, with an error in a change of 31%, against a bar of 22% and 143% for predicting no change", "least_change_taken_as_resolved": "37%"}, "dielectric constant κ": {"bar": "missed, with an error in a change of 23%, against a bar of 15% and 40% for predicting no change", "least_change_taken_as_resolved": "27%"}, "mean bond length": {"bar": "missed, with an error in a change of 2.7% among films, against a bar of 2% and 22% for predicting no change", "least_change_taken_as_resolved": "4%"}, "mean coordination number": {"bar": "missed, with an error in a change of 13% (15% among films), against a bar of 10% and 69% for predicting no change", "least_change_taken_as_resolved": "17%"}}, "failed": {"refractive index": "an error in a change of 76%, against a bar of 3.5% and 18% for predicting no change"}}, "atoms_in_the_cell": {"C": 78, "H": 72}, "density_g_per_cm3": 1.579, "youngs_modulus_gpa": 45.891, "mean_coordination": 3.359, "mean_bond_length_angstrom": 1.473, "formation_energy_ev_per_atom": 0.065, "pressure_gpa": 4.457, "bulk_modulus_gpa": 47.789, "shear_modulus_gpa": 17.124, "hse06_gap_between_levels_at_gamma_ev": 0.883, "failures": ["It gave no response to a field. The electrons didn't reach self-consistency."], "structure_from_the_learned_potential": {"cubic_cell_side_angstrom": 10.201, "positions_angstrom": {"C": [[6.438, 0.328, 1.118], [7.505, 6.97, 7.936], [0.824, 8.375, 1.861], [6.033, 4.888, 6.816], [1.313, 6.241, 6.783], [4.2, 1.013, 4.698], [7.345, 5.496, 7.437], [0.654, 8.963, 8.102], [4.756, 6.512, 3.561], [7.266, 7.346, 9.399], [1.535, 8.606, 5.757], [7.699, 1.796, 4.924], [4.418, 6.495, 8.777], [9.472, 0.737, 3.348], [3.513, 6.968, 4.019], [3.056, 3.162, 8.624], [6.982, 8.641, 5.204], [9.891, 7.619, 2.411], [1.809, 6.28, 0.848], [3.94, 6.949, 7.561], [6.992, 1.058, 8.951], [10.121, 4.952, 10.115], [4.506, 7.687, 1.346], [4.93, 1.728, 2.439], [10.031, 0.569, 2.137], [9.764, 8.015, 8.455], [3.845, 2.863, 6.292], [7.985, 5.595, 3.396], [5.721, 0.567, 2.305], [2.007, 0.153, 1.213], [8.866, 7.527, 7.602], [6.755, 4.938, 3.913], [8.393, 2.356, 6.143], [5.05, 4.389, 7.866], [5.149, 6.884, 2.24], [1.475, 2.749, 6.892], [2.393, 2.933, 5.946], [4.1, 1.959, 3.633], [8.803, 4.415, 0.009], [0.866, 9.78, 1.789], [9.75, 1.574, 1.033], [7.638, 9.905, 8.724], [4.972, 5.278, 8.996], [3.194, 8.281, 1.262], [3.174, 6.903, 5.325], [4.058, 3.463, 7.643], [5.582, 5.753, 4.445], [4.934, 2.676, 1.42], [10.19, 6.534, 3.386], [5.732, 9.866, 3.446], [2.007, 3.011, 4.521], [3.16, 2.955, 3.598], [6.355, 1.258, 0.086], [0.444, 5.716, 0.901], [5.634, 2.422, 0.26], [7.169, 9.258, 0.826], [0.756, 1.878, 0.214], [4.464, 9.84, 4.243], [1.898, 7.322, 5.91], [3.15, 9.637, 0.962], [6.832, 9.246, 3.866], [0.688, 9.442, 6.657], [1.943, 7.653, 1.423], [4.15, 6.47, 6.27], [1.994, 1.616, 0.97], [4.255, 3.987, 1.601], [7.983, 4.667, 1.059], [0.725, 2.263, 9.135], [8.462, 5.472, 2.129], [8.513, 1.863, 3.634], [9.059, 6.126, 4.294], [6.938, 8.841, 9.571], [1.813, 2.684, 8.278], [4.193, 0.495, 7.105], [4.124, 1.373, 6.068], [5.273, 5.72, 5.804], [3.109, 3.986, 2.567], [9.795, 6.097, 1.997]], "H": [[2.093, 9.172, 5.019], [0.441, 2.649, 6.616], [4.418, 3.42, 5.553], [2.147, 3.912, 2.046], [6.758, 2.319, 4.753], [4.998, 4.71, 1.934], [2.539, 5.628, 1.312], [4.274, 7.152, 9.61], [4.041, 10.149, 0.625], [7.616, 9.678, 7.661], [6.172, 6.633, 1.975], [6.287, 9.075, 5.924], [9.082, 7.666, 6.554], [1.437, 3.931, 4.34], [1.305, 2.193, 4.287], [8.939, 8.115, 2.52], [7.822, 1.937, 2.791], [4.32, 9.635, 6.957], [2.825, 7.418, 3.324], [3.924, 4.384, 0.651], [5.176, 8.109, 0.62], [6.376, 4.257, 3.15], [8.686, 9.96, 9.009], [1.941, 2.09, 1.946], [7.988, 8.84, 5.568], [3.258, 3.412, 9.647], [0.516, 4.726, 9.243], [4.07, 0.832, 8.122], [8.133, 7.078, 9.997], [5.871, 8.954, 9.328], [8.904, 3.297, 5.925], [7.685, 2.544, 6.944], [3.04, 4.946, 3.086], [5.617, 3.126, 9.646], [3.293, 7.811, 7.614], [8.478, 3.733, 9.438], [9.062, 2.817, 3.624], [9.393, 5.316, 4.959], [1.635, 8.582, 8.402], [9.864, 9.586, 6.298], [6.886, 8.479, 1.521], [4.505, 9.116, 5.045], [6.386, 4.0, 6.288], [6.829, 7.566, 5.22], [1.351, 6.464, 7.846], [7.731, 9.369, 3.28], [6.454, 6.787, 9.838], [1.139, 0.236, 6.639], [8.917, 1.252, 0.405], [6.226, 1.243, 8.191], [8.248, 9.395, 0.95], [9.416, 2.509, 1.49], [0.522, 9.838, 8.748], [9.957, 2.272, 8.641], [8.751, 6.938, 4.946], [9.666, 7.865, 9.522], [7.028, 4.172, 1.128], [9.126, 1.646, 6.526], [7.618, 4.823, 8.242], [1.008, 6.44, 3.724], [3.664, 9.539, 3.558], [7.732, 1.848, 8.799], [5.38, 5.056, 9.967], [0.269, 6.053, 6.559], [8.115, 5.357, 6.678], [2.901, 1.915, 0.469], [2.138, 6.325, 10.003], [7.092, 4.299, 4.725], [9.739, 0.058, 4.152], [7.407, 0.775, 5.136], [1.864, 5.318, 6.631], [6.785, 7.559, 7.357]]}}, "structure_relaxed_by_dft": {"cubic_cell_side_angstrom": 10.201, "positions_angstrom": {"C": [[6.477, 0.336, 1.112], [7.436, 6.945, 7.953], [0.815, 8.316, 1.847], [5.825, 5.058, 6.904], [1.465, 6.3, 6.497], [4.276, 1.142, 4.739], [7.172, 5.476, 7.554], [0.735, 8.616, 8.325], [4.81, 6.492, 3.476], [7.115, 7.321, 9.385], [1.614, 8.804, 5.931], [7.711, 1.808, 4.97], [4.156, 6.999, 8.619], [9.527, 0.747, 3.418], [3.568, 6.991, 3.895], [2.872, 3.126, 8.547], [7.277, 8.638, 5.089], [9.882, 7.532, 2.389], [1.752, 6.243, 0.739], [4.166, 7.556, 7.394], [7.106, 1.038, 8.955], [10.088, 4.808, 10.139], [4.494, 7.549, 1.226], [4.983, 1.748, 2.431], [10.045, 0.517, 2.198], [9.743, 7.764, 8.591], [3.718, 3.013, 6.258], [8.028, 5.49, 3.463], [5.784, 0.593, 2.314], [2.035, 0.114, 1.304], [8.842, 7.402, 7.681], [6.773, 4.89, 4.022], [8.278, 2.452, 6.225], [4.673, 4.717, 7.853], [5.177, 6.796, 2.117], [1.4, 2.402, 6.766], [2.286, 2.824, 5.839], [4.124, 2.008, 3.611], [8.751, 4.298, 0.062], [0.889, 9.724, 1.858], [9.747, 1.455, 1.039], [7.675, 9.843, 8.726], [4.204, 5.605, 8.781], [3.181, 8.212, 1.231], [3.311, 7.201, 5.204], [3.822, 3.563, 7.64], [5.609, 5.793, 4.417], [4.98, 2.67, 1.383], [0.029, 6.459, 3.391], [5.863, 9.919, 3.474], [1.968, 3.018, 4.412], [3.16, 2.984, 3.524], [6.409, 1.251, 0.061], [0.419, 5.613, 0.886], [5.678, 2.419, 0.219], [7.141, 9.226, 0.818], [0.743, 1.72, 0.183], [4.692, 9.957, 4.397], [2.018, 7.532, 5.827], [3.181, 9.59, 1.06], [6.984, 9.262, 3.784], [0.741, 9.382, 6.998], [1.917, 7.599, 1.35], [4.317, 6.893, 6.142], [1.99, 1.565, 0.971], [4.368, 4.0, 1.596], [7.939, 4.614, 1.102], [0.681, 1.966, 9.057], [8.459, 5.397, 2.178], [8.578, 1.889, 3.703], [9.154, 5.978, 4.338], [6.89, 8.83, 9.566], [1.718, 2.408, 8.155], [4.443, 0.815, 7.188], [4.208, 1.583, 6.082], [5.294, 5.948, 5.786], [3.14, 4.014, 2.47], [9.791, 6.029, 2.0]], "H": [[2.153, 9.542, 5.336], [0.413, 2.101, 6.456], [4.218, 3.655, 5.523], [2.198, 3.939, 1.909], [6.746, 2.262, 4.733], [5.126, 4.597, 2.103], [2.557, 5.592, 1.07], [3.751, 7.615, 9.401], [4.087, 10.099, 0.759], [7.65, 9.615, 7.658], [6.188, 6.531, 1.821], [6.667, 9.057, 5.892], [9.073, 7.623, 6.646], [1.453, 3.981, 4.269], [1.248, 2.253, 4.075], [8.919, 8.013, 2.504], [7.907, 1.996, 2.844], [4.727, 9.98, 7.105], [2.832, 7.281, 3.172], [4.227, 4.508, 0.648], [5.103, 7.872, 0.403], [6.421, 4.12, 3.326], [8.727, 9.822, 9.018], [1.897, 2.126, 1.9], [8.327, 8.815, 5.338], [2.922, 3.448, 9.58], [0.457, 4.58, 9.244], [4.376, 1.234, 8.18], [7.907, 6.97, 10.05], [5.831, 9.026, 9.325], [8.899, 3.328, 6.013], [7.476, 2.761, 6.896], [3.071, 4.984, 2.976], [5.66, 3.155, 9.62], [3.746, 8.552, 7.325], [8.4, 3.608, 9.505], [9.147, 2.834, 3.73], [9.523, 5.134, 4.945], [1.673, 8.056, 8.431], [9.914, 9.598, 6.671], [6.785, 8.467, 1.508], [4.858, 9.344, 5.276], [6.058, 4.103, 6.42], [7.106, 7.562, 5.094], [2.052, 6.021, 7.381], [7.816, 9.348, 3.102], [6.227, 6.782, 9.715], [1.186, 0.157, 7.199], [8.91, 1.081, 0.446], [6.404, 1.289, 8.153], [8.23, 9.274, 0.955], [9.419, 2.423, 1.436], [0.772, 9.351, 9.142], [9.906, 1.848, 8.588], [8.88, 6.749, 5.053], [9.564, 7.578, 9.644], [6.953, 4.177, 1.17], [8.881, 1.736, 6.786], [7.33, 4.835, 8.424], [1.069, 6.399, 3.684], [3.842, 9.496, 3.866], [7.906, 1.781, 8.87], [3.466, 5.236, 9.473], [0.429, 6.382, 6.801], [7.946, 5.196, 6.831], [2.899, 1.853, 0.455], [1.921, 6.382, 9.864], [7.071, 4.348, 4.921], [9.819, 0.096, 4.245], [7.477, 0.776, 5.205], [1.562, 5.454, 5.809], [6.792, 7.556, 7.308]]}}, "run_times": ["melt and quenches on learned NEPs in LAMMPS, and an anneal on PET-MAD-S 1.6, 6 runs (150 atoms): 10,381 to 11,897 s each on 4 vCPUs (AMD EPYC).", "r²SCAN+rVV10 relaxation in VASP, 4 runs (150 atoms): 727 to 1,839 s each on 16 vCPUs (AMD EPYC).", "r²SCAN response to a field in VASP, with no result, 2 runs: 76 to 4,285 s each on 16 vCPUs (AMD EPYC).", "r²SCAN+rVV10 elastic constants in VASP, 4 runs (150 atoms): 850 to 1,209 s each on 16 vCPUs (AMD EPYC).", "HSE06 levels in VASP, 3 runs (150 atoms): 93 to 821 s each on 16 vCPUs (AMD EPYC).", "r²SCAN optical spectrum in VASP, 3 runs (150 atoms): 377 to 504 s each on 16 vCPUs (AMD EPYC).", "r²SCAN response to a field in VASP (150 atoms): 1,776 s on 16 vCPUs (AMD EPYC).", "r²SCAN+rVV10 force constants in VASP (150 atoms): 692 s on 16 vCPUs (Intel Xeon)."]}